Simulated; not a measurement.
{"formula": "CoFeRhO4", "space_group": "P4_122", "property": "relaxed structure and formation energy", "method": {"name": "r²SCAN+U (U = 2.3 eV on Co and 2.5 eV on Fe)", "program": "dft", "known_error": "On oxides and halides with a U in our tests, it missed measured formation enthalpies by 0.03 eV per atom and volumes by 1% on average. Its competing phases and elements may have used any of our builds. Put on one zero, their energies agreed within 0.13 meV per atom in nine of ten, but about one magnetic run in fifty ended in another state."}, "notes": ["A learned potential took the relaxation's first steps, and DFT finished it. No distortion of lower symmetry was looked for, except any that an order of spins or orbitals brings, so the crystal may be unstable against one.", "The hull is built from a list of measured and predicted phases of these elements, in the same method. Most of those were relaxed by a learned potential and then loosely by DFT, which in a few left the potential's cell as it was.", "The energies of the metals with a U, and of O₂, F₂ and Cl₂, each have a shift that is fitted to measured formation enthalpies.", "A label such as O1 counts that element's sites, in the structure's order.", "The formation energy is relative to Co's fitted energy, Fe's fitted energy, fcc Rh and O₂'s fitted energy.", "Our list of phases has no other structure of this formula, so none was compared.", "In our tests on oxides, the gap in r²SCAN with a U missed measured ones by 0.5 eV on average, and was about as often too wide as too narrow.", "r²SCAN+U can choose the wrong magnetic order, or give one to a crystal that really has none."], "caution": "Some of these results are doubtful; see the notes after them.", "values": {"formation_energy_eV_per_atom": -1.364, "energy_above_hull_meV_per_atom": 0, "band_gap_eV": 1.38, "gap_is_direct": false, "least_direct_gap_eV": 1.4, "density_g_per_cm3": 6.14, "volume_Å3_per_atom": 10.88, "magnetic_order": "ferrimagnetic", "kind_of_order_is_decided_in_this_method": true, "net_moment_μB_per_formula_unit": 2.0, "dimensions_of_bonding": 3, "is_polar": false, "nearest_neighbours_Å": {"Co–O": 1.97, "Fe–O": 2.03, "Rh–O": 2.05}, "neighbours": {"Co": "4 O (2 at 1.97 and 2 at 1.98 Å) [CoO₄ tetrahedron]", "Fe": "6 O (4 at 2.03 and 2 at 2.04 Å) [FeO₆ octahedron, angles 86 to 95°]", "Rh": "6 O (4 at 2.05 and 2 at 2.06 Å) [RhO₆ octahedron, angles 84 to 96°]", "O1": "1 Co at 1.97 Å, 2 Fe at 2.03 and 2.04 Å and 1 Rh at 2.06 Å", "O2": "1 Co at 1.98 Å, 1 Fe at 2.03 Å and 2 Rh at 2.05 Å"}, "shortest_distances_of_other_pairs_Å": {"Fe–Fe": 2.98, "Fe–Rh": 2.99, "Rh–Rh": 3.03, "Co–Rh": 3.49, "Co–Fe": 3.52, "Co–Co": 3.64}, "lowest_mixture_of_other_formulas": [{"formula": "CoRh2O4", "space_group": "Fd-3m", "share_of_atoms": 0.5, "formation_energy_eV_per_atom": -1.107, "structure_is_from": "the Materials Project"}, {"formula": "CoFe2O4", "space_group": "Imma", "share_of_atoms": 0.5, "formation_energy_eV_per_atom": -1.6, "structure_is_from": "the Materials Project"}], "energy_above_that_mixture_meV_per_atom": -10}, "structure": {"cell": {"a": 5.989, "c": 8.491}, "sites": [["Co", "4c", 0.2536, 0.2536, 0.375], ["Fe", "4a", 0, 0.2468, 0], ["Rh", "4b", 0.5, 0.244, 0], ["O", "8d", 0.013, 0.2462, 0.7609], ["O", "8d", 0.2487, 0.4761, 0.9906]], "relaxed_in": "r²SCAN+U (U = 2.3 eV on Co and 2.5 eV on Fe)", "before_relaxation": {"source": "a calculated one from the Open Quantum Materials Database", "space_group": "P4_122", "cell": {"a": 5.979, "c": 8.454}, "sites": [["Co", "4c", 0.2541, 0.2541, 0.375], ["Fe", "4a", 0, 0.2452, 0], ["Rh", "4b", 0.5, 0.2417, 0], ["O", "8d", 0.0101, 0.2443, 0.7605], ["O", "8d", 0.2475, 0.4753, 0.9926]]}}, "notes_on_the_results": {"notes": ["Through its 4 O, Co shares corners with 6 Fe and 6 Rh. Through its 6 O, Fe shares edges with 2 Fe and 4 Rh, and corners with 6 Co. Through its 6 O, Rh shares edges with 4 Fe and 2 Rh, and corners with 6 Co.", "Occupations of the d shells' natural orbitals, out of 1 for each spin, with U = 2.3 eV on Co and 2.5 eV on Fe: Co, majority 0.99 × 5 and minority 0.99 × 2, 0.11, 0.10 × 2; Fe, majority 1.00 × 3, 0.99 × 2 and minority 0.28, 0.27, 0.09 × 2, 0.08.", "The electrons with a U may settle in several states, and this is the lowest that a search found in this cell.", "The band gap is indirect, from M to a point near k = (0.33, 0.33, 0). At their nearest, the two edges' k-points lie 0.25 Å⁻¹ apart. Both edges of the gap belong to the minority spin. The least direct gap within one spin lies at M. Here k is in the reciprocal axes of the conventional cell."]}, "run_times": {"relaxation_and_ground_state": ["The learned potential PET-OMat, first guess at the structure, which DFT may not use (28 atoms): 9 s on 4 vCPUs (Intel Xeon).", "r²SCAN+U single point, 11 runs (28 atoms): from 19 s (36 k-points, light settings) to 75 s (36 k-points, spin-polarised) on 4 vCPUs, summing to 7.1 min.", "r²SCAN+U single point, 29 runs (spin-polarised): from 11 s (28 atoms, 36 k-points, light settings) to 31 s (56 atoms, 16 k-points, light settings) on 16 vCPUs, summing to 8.9 min.", "r²SCAN+U search for the lowest filling of the orbitals, 3 runs (28 atoms, 8 k-points, spin-polarised, light settings): 36 s to 11 min each on 4 vCPUs, summing to 14 min.", "r²SCAN+U relaxation, 3 runs (28 atoms, spin-polarised): from 20 s (36 k-points, 4 steps) to 36 s (64 k-points, 7 steps) on 16 vCPUs (AMD EPYC), summing to 79 s.", "r²SCAN+U single point with band energies, 3 runs (28 atoms, 150 k-points, spin-polarised): from 42 s (bands at 23 k-points) to 89 s (bands at 67 k-points) on 16 vCPUs, summing to 2.9 min.", "Together these used 4.9 vCPU-hours."]}}